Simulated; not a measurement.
{"formula": "FeV2O4", "space_group": "Fd-3m", "property": "relaxed structure and ground state", "method": {"name": "BEEF-vdW", "program": "VASP 6.6.1", "in_general": "The crystal is relaxed with density functional theory in VASP, a plane-wave PAW code, using BEEF-vdW, a nonlocal van der Waals functional that was trained on molecules, solids and surfaces, with spin. DFT starts from a learned potential's guess (PET-MAD or PET-OMat) where that lies near the starting structure, and from the starting structure too where the guess goes far. A few collinear magnetic orders are tried wherever a moment survives, and the relaxation keeps the starting symmetry unless such an order lowers it. All this is at 0 K, for perfectly ordered crystals, without zero-point energy, spin–orbit coupling or a Hubbard U. VASP gives the energies, forces and stresses, and our own optimiser moves the atoms and the cell, with the stress corrected for the finite cutoff.", "caveats": ["The ground state's runs didn't search the filling of the open d or f shell, so a state of lower energy, perhaps with a gap, may have been missed."]}, "values": {"volume_Å3_per_atom": 10.85, "density_g_per_cm3": 4.85, "formation_energy_eV_per_atom": -1.961, "band_gap_eV": 0.0, "magnetic_order": "ferrimagnetic", "net_spin_moment_μB_per_formula_unit": 0.0, "largest_atomic_spin_moment_μB": 3.24}, "structure": {"origin_choice": 2, "cell": {"a": 8.469}, "sites": [["Fe", "8a", 0.125, 0.125, 0.125], ["V", "16d", 0.5, 0.5, 0.5], ["O", "32e", 0.2589, 0.2589, 0.2589]], "relaxed_in": "BEEF-vdW", "starting_structure": "a measured one from the Crystallography Open Database", "before_relaxation": {"space_group": "Fd-3m", "origin_choice": 2, "cell": {"a": 8.453}, "sites": [["Fe", "8a", 0.125, 0.125, 0.125], ["V", "16d", 0.5, 0.5, 0.5], ["O", "32e", 0.261, 0.261, 0.261]]}}, "measured": ["Measured at an unlisted temperature: a = 8.453 Å (Reuter et al., Zeitschrift für anorganische und allgemeine Chemie, 1969; COD 9012329). The relaxed volume is 0.6% larger. In the measured cell, the relaxed fractional coordinates put every atom within 0.04 Å of its measured place."], "notes_on_the_results": {"notes": ["Relaxed FeV₂O₄: space group Fd-3m, 14 atoms in the primitive cell, 10.85 Å³ per atom, 4.85 g/cm³", "Neighbours: Fe has 4 O at 1.96 Å [FeO₄ tetrahedron]. V has 6 O at 2.04 Å [VO₆ octahedron, angles 86 to 94°]. O has 1 Fe at 1.96 Å and 3 V at 2.04 Å. The shortest V–V distance is 2.99 Å, Fe–V 3.51 Å and Fe–Fe 3.67 Å.", "Formation energy: −1.961 eV per atom, from ferromagnetic bcc Fe (space group Im-3m), bcc V (space group Im-3m) and O₂ molecules.", "Magnetism: ferrimagnetic, with no net moment. Spins are parallel out to 2.99 Å, and opposed in all of the Fe–V pairs at 3.51 Å and in none of the Fe–Fe pairs at 3.67 Å. The moments within atomic spheres, whose radii are about 0.4 of each atom's shortest bond and so grow with it, are Fe 3.24, V −1.58, O 0.09 μB.", "This is the lowest state found from 20 collinear starts. On the structure relaxed from parallel spins, rougher runs with fewer k-points give the states these energies in meV per Fe or V atom, by the share of pairs that are opposed: this order (none of V–V at 3.01 Å, all of Fe–V at 3.53 Å and none of Fe–Fe at 3.68 Å), −173; half of V–V at 3.01 Å, 3/4 of Fe–V at 3.53 Å and none of Fe–Fe at 3.68 Å, −137; 2/3 of V–V at 3.01 Å, half of Fe–V at 3.53 Å and all of Fe–Fe at 3.68 Å, −122; parallel, 0. With each relaxed and with the full k-points, this state lies 180 meV per Fe or V atom below parallel spins. The list leaves out further states, from −114 up.", "Band gap (BEEF-vdW): none, so it is a metal. The density of states at the Fermi level, averaged over about 0.1 eV, is 1.10 per eV per atom. Its spin polarisation is 100%, in favour of the spin of the negative moments. It is a half-metal: the spin of the positive moments has a gap of 2.22 eV, with the Fermi level 1.72 eV above the gap's lower edge."]}, "run_times": {"this_calculation": ["VASP, BEEF-vdW single point, 28 runs (14 atoms): from 46 s (5×5×5 k-mesh, light settings) to 25 min (4×4×4 k-mesh, spin-polarised, light settings) on 16 vCPUs, summing to 99 min.", "VASP, BEEF-vdW single point, 3 runs (28 atoms, spin-polarised, light settings): from 4.6 min to 8.3 min (both of those: 64 k-points) on 32 vCPUs, summing to 18 min.", "The learned potential PET-OMat, finite-difference Hessian to precondition DFT's relaxation, 3 runs (14 atoms): 7 to 8 s each on 4 vCPUs (Intel Xeon), summing to 23 s.", "VASP, BEEF-vdW relaxation, 3 runs (14 atoms, 5×5×5 k-mesh, spin-polarised): from 5.2 min (4 steps) to 20 min (6 steps) on 16 vCPUs, summing to 30 min.", "VASP, BEEF-vdW single point with band energies (14 atoms, 7×7×7 k-mesh, bands at 49 k-points, spin-polarised): 8.0 min on 16 vCPUs (Intel Xeon).", "Together these used 46 vCPU-hours."]}}